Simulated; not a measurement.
{"formula": "Ca2Pt3AgGa4", "space_group": "P-4m2", "property": "relaxed structure and formation energy", "method": {"name": "r²SCAN", "program": "our DFT code", "known_error": "On alloys and other crystals with few anions or none in our tests, it missed measured formation enthalpies by 0.05 eV per atom and volumes by 1.5% on average. Its competing phases and elements may have used any of our builds. Put on one zero, their energies agreed within 0.13 meV per atom in nine of ten, but about one magnetic run in fifty ended in another state."}, "notes": ["A learned potential took the relaxation's first steps, and DFT finished it. No distortion of lower symmetry was looked for, except any that an order of spins or orbitals brings, so the crystal may be unstable against one.", "The values with spin–orbit coupling rest on a further run, with no atom moved. All the others leave it out. In our tests on six compounds, our DFT code and VASP differed by 0.01 eV per atom on average in the coupling's effect on the formation energy.", "The hull is built from a list of measured and predicted phases of these elements, in the same method. Most of those were relaxed by a learned potential and then loosely by DFT, which in a few left the potential's cell as it was.", "In our tests the cohesive energies of 22 transition metals missed by 0.4 eV per atom on average, and a compound carries its elements' errors in proportion.", "The states at the Fermi level are averaged over about 0.1 eV.", "A label such as Pt1 counts that element's sites, in the structure's order.", "The formation energy is relative to fcc Ca, fcc Pt, fcc Ag and α-Ga.", "Our list of phases has no other structure of this formula, so none was compared."], "values": {"formation_energy_eV_per_atom": -0.8, "energy_above_hull_meV_per_atom": 25, "cohesive_energy_eV_per_atom": 4.34, "band_gap_eV": 0.0, "states_at_fermi_level_per_eV_per_atom": 0.5, "unenhanced_sommerfeld_coefficient_mJ_per_K2_per_mol_of_atoms": 1.18, "density_g_per_cm3": 9.13, "volume_Å3_per_atom": 19.14, "magnetic_order": "none", "formation_energy_with_spin_orbit_eV_per_atom": -0.783, "band_gap_with_spin_orbit_eV": 0.0, "states_at_fermi_level_with_spin_orbit_per_eV_per_atom": 0.49, "dimensions_of_bonding": 3, "is_polar": false, "nearest_neighbours_Å": {"Pt–Ga": 2.46, "Ag–Ga": 2.56, "Ca–Pt": 3.26}, "neighbours": {"Ca": "6 Pt (4 at 3.26 and 2 at 3.41 Å), 8 Ga (4 at 3.27 and 4 at 3.35 Å) and 2 Ag at 3.41 Å", "Pt1": "4 Ga at 2.56 Å, 4 Ag at 3.02 Å and 4 Ca at 3.41 Å [distorted cuboctahedron]", "Pt2": "5 Ga (1 at 2.46 and 4 at 2.54 Å) and 4 Ca at 3.26 Å", "Ag": "4 Ga at 2.56 Å, 4 Pt at 3.02 Å and 4 Ca at 3.41 Å [distorted cuboctahedron]", "Ga1 and Ga2": "4 Pt at 2.54 Å, 4 Ga at 3.02 Å and 4 Ca at 3.35 Å [distorted cuboctahedron]", "Ga3": "3 Pt (1 at 2.46 and 2 at 2.56 Å), 2 Ag at 2.56 Å and 4 Ca at 3.27 Å"}, "lowest_mixture_of_other_formulas": [{"formula": "Ca2Pt3Ga5", "space_group": "Ibam", "share_of_atoms": 0.5, "formation_energy_eV_per_atom": -0.875, "structure_is_by_analogy": true}, {"formula": "CaPt2Ga2", "space_group": "P4/nmm", "share_of_atoms": 0.25, "formation_energy_eV_per_atom": -0.955, "structure_is_from": "OQMD"}, {"formula": "CaPtGa", "space_group": "Pnma", "share_of_atoms": 0.15, "formation_energy_eV_per_atom": -0.989, "structure_is_from": "the Materials Project"}, {"formula": "Ag", "share_of_atoms": 0.1}], "energy_above_that_mixture_meV_per_atom": 25}, "structure": {"cell": {"a": 4.278, "c": 10.461}, "sites": [["Ca", "2g", 0, 0.5, 0.2537], ["Pt", "1a", 0, 0, 0], ["Pt", "2g", 0, 0.5, 0.6308], ["Ag", "1b", 0.5, 0.5, 0], ["Ga", "1c", 0.5, 0.5, 0.5], ["Ga", "1d", 0, 0, 0.5], ["Ga", "2g", 0, 0.5, 0.8659]], "relaxed_in": "r²SCAN", "before_relaxation": {"source": "a calculated one from the Alexandria database", "space_group": "P-4m2", "cell": {"a": 4.317, "c": 10.573}, "sites": [["Ca", "2g", 0, 0.5, 0.2544], ["Pt", "1a", 0, 0, 0], ["Pt", "2g", 0, 0.5, 0.6307], ["Ag", "1b", 0.5, 0.5, 0], ["Ga", "1c", 0.5, 0.5, 0.5], ["Ga", "1d", 0, 0, 0.5], ["Ga", "2g", 0, 0.5, 0.8654]]}}, "notes_on_the_results": {"notes": ["No lower state came from starting with parallel or opposed spins."]}, "run_times": {"relaxation_and_ground_state": ["The learned potential PET-MAD, first guess at the structure, which DFT may not use (10 atoms): 16 s on 4 vCPUs (AMD EPYC).", "Our DFT code, r²SCAN single point, 9 runs (10 atoms): from 18 s (192 k-points, light settings) to 42 s (486 k-points) on 4 vCPUs (AMD EPYC), summing to 4.1 min.", "Our DFT code, r²SCAN single point, 3 runs (20 atoms, spin-polarised, light settings): from 20 s (98 k-points) to 32 s (96 k-points) on 16 vCPUs (AMD EPYC), summing to 72 s.", "Our DFT code, r²SCAN relaxation (10 atoms, 196 k-points, 5 steps): 37 s on 4 vCPUs (AMD EPYC).", "Our DFT code, r²SCAN single point with band energies (10 atoms, 256 k-points, bands at 126 k-points): 19 s on 16 vCPUs (AMD EPYC).", "Our DFT code, r²SCAN single point with density of states (10 atoms, 147 k-points, 1,176-point k-mesh for the density of states): 13 s on 16 vCPUs (AMD EPYC).", "Our DFT code, r²SCAN+SOC single point with density of states (10 atoms, 147 k-points, 1,176-point k-mesh for the density of states): 63 s on 16 vCPUs (AMD EPYC).", "Together these used 64 vCPU-minutes."]}}